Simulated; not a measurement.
{"formula": "BaAgInSe3", "space_group": "P2_1/m", "property": "Seebeck coefficient against doping and temperature", "of": {"carriers": "electrons"}, "method": {"name": "Boltzmann equation at a constant relaxation time, on HSE06's bands with spin–orbit coupling, as our own script fitted them to its levels and r²SCAN's", "program": "The DFT code and BoltzTraP2 26.3.1", "known_error": "In our tests on 16 doped crystals with gaps under 1 eV in r²SCAN, it missed 66 measured coefficients by 20 μV/K in the median, and nine in ten by under 70. Our checks add no k-points between the lines that a note describes, so a value can occasionally be off by several times what they show, above all where many bands cross near an edge, as in a supercell."}, "notes": ["Each mass is that of one parabolic band with as many electrons and the same conductivity or Seebeck coefficient.", "The values without an axis are for grains of all orientations side by side. In so low a symmetry the axes are the conductivity's principal ones, which are found anew at each doping and temperature.", "While one sign of carrier conducts, the coefficient depends on how the relaxation time changes with energy, and not on its length. The second set of values has scattering in proportion to the density of states, which in doped crystals missed measurements by more, nearly always falling short, and sometimes had the wrong sign.", "Doping only moves the Fermi level in the static crystal's bands, which is crude at 10²¹ per cm³. Phonon drag and polarons are left out, and whether the crystal can be so doped or so heated isn't calculated.", "The remaining notes are on the crystal's structure and ground state.", "r²SCAN+rVV10 puts Cu's and Ag's filled d levels too high, so such a compound's gap is typically 0.6 to 1.1 eV too narrow, and can close."], "caution": "Some of these results are doubtful; see the notes after them.", "values": {"net_doping_per_cm3": [1e+18, 1e+19, 1e+20, 1e+21], "seebeck_coefficient_microvolt_per_K": {"300 K": [-276, -111, -42, null], "600 K": [-373, -190, -90, null], "900 K": [-459, -271, -146, -91]}, "seebeck_coefficient_with_scattering_by_density_of_states_microvolt_per_K": {"300 K": [-226, -74, 55, null], "600 K": [-312, -129, 26, null], "900 K": [-373, -182, -15, 55]}, "seebeck_coefficient_by_axis_microvolt_per_K": {"best conducting": {"300 K": [-279, -116, -63, null], "600 K": [-388, -208, -125, null], "900 K": [-491, -305, -182, -85]}, "second": {"300 K": [-277, -112, -34, null], "600 K": [-374, -189, -69, null], "900 K": [-449, -260, -120, -106]}, "third": {"300 K": [-271, -102, 9, null], "600 K": [-352, -163, -23, null], "900 K": [-413, -222, -75, -102]}}, "conductivity_over_relaxation_time_1e18_per_ohm_m_s": {"300 K": [0.15, 1.4, 9.0, null], "600 K": [0.13, 1.3, 7.8, null], "900 K": [0.1, 0.96, 6.4, 28]}, "conductivity_over_relaxation_time_by_axis_1e18_per_ohm_m_s": {"best conducting": {"300 K": [0.16, 1.6, 13, null], "600 K": [0.16, 1.5, 12, null], "900 K": [0.13, 1.3, 10, 59]}, "second": {"300 K": [0.15, 1.4, 9.8, null], "600 K": [0.14, 1.3, 7.9, null], "900 K": [0.1, 0.96, 6.0, 19]}, "third": {"300 K": [0.13, 1.2, 3.9, null], "600 K": [0.11, 1.0, 3.7, null], "900 K": [0.072, 0.65, 3.0, 6.3]}}, "undoped_seebeck_coefficient_microvolt_per_K": {"900 K": -495}, "undoped_seebeck_coefficient_with_scattering_by_density_of_states_microvolt_per_K": {"900 K": -725}, "undoped_seebeck_coefficient_by_axis_microvolt_per_K": {"best conducting": {"900 K": -280}, "second": {"900 K": -756}, "third": {"900 K": -666}}, "undoped_conductivity_over_relaxation_time_1e18_per_ohm_m_s": {"900 K": 0.0016}, "undoped_conductivity_over_relaxation_time_by_axis_1e18_per_ohm_m_s": {"best conducting": {"900 K": 0.0024}, "second": {"900 K": 0.0014}, "third": {"900 K": 0.001}}, "undoped_carriers_of_each_sign_per_cm3": {"900 K": 1.3e+16}, "fermi_level_above_the_conduction_band_bottom_eV": {"300 K": [-0.01, 0.08, 0.31, null], "600 K": [-0.09, 0.05, 0.27, null], "900 K": [-0.21, -0.02, 0.21, 0.49]}, "conductivity_mass_in_electron_masses": {"300 K": [0.19, 0.2, 0.31, null], "600 K": [0.21, 0.22, 0.36, null], "900 K": [0.28, 0.29, 0.44, 1.0]}, "seebeck_mass_in_electron_masses": {"300 K": [0.18, 0.19, 0.3, null], "600 K": [0.2, 0.2, 0.34, null], "900 K": [0.25, 0.27, 0.42, 1.1]}, "highest_power_factor_over_relaxation_time_1e10_W_per_m_K2_s": {"300 K": 3.3, "600 K": 13, "900 K": 24}, "doping_at_that_power_factor_per_cm3": {"300 K": 7e+20, "600 K": 9e+20, "900 K": 1e+21}, "seebeck_coefficient_at_that_power_factor_microvolt_per_K": {"300 K": -36, "600 K": -71, "900 K": -93}, "with_a_coefficient_of_at_least_100_microvolt_per_K": {"highest_power_factor_over_relaxation_time_1e10_W_per_m_K2_s": {"300 K": 1.8, "600 K": 5.5, "900 K": 23}, "doping_at_that_power_factor_per_cm3": {"300 K": 8e+18, "600 K": 6e+19, "900 K": 7e+20}, "seebeck_coefficient_at_that_power_factor_microvolt_per_K": {"300 K": -124, "600 K": -100, "900 K": -100}}, "gap_of_these_bands_eV": 1.3}, "structure": {"cell": {"a": 8.337, "b": 4.254, "c": 9.335, "beta": 105.49}, "sites": [["Ag", "2e", 0.0753, 0.25, 0.086], ["Ba", "2e", 0.2097, 0.25, 0.7594], ["In", "2e", 0.6761, 0.25, 0.6462], ["Se", "2e", 0.1059, 0.25, 0.3762], ["Se", "2e", 0.5517, 0.25, 0.3511], ["Se", "2e", 0.7353, 0.25, 0.951]], "relaxed_in": "r²SCAN+rVV10", "starting_structure": "a calculated one from the Open Quantum Materials Database"}, "ground_state": {"method": "r²SCAN+rVV10", "program": "dft", "energy_above_hull_meV_per_atom": 53, "magnetic_order": "none"}, "notes_on_the_results": {"notes": ["The bands are r²SCAN's, corrected by a fit to HSE06's own levels at 36 k-points. Near the edges the fit misses a point that is left out of it by about 7 meV, on average.", "The bands have a gap of 1.30 eV, against a gap of 0.92 eV in r²SCAN with spin–orbit coupling.", "Within 0.3 eV of their bottom, the conduction bands have minima at Γ (one valley).", "The sums count the calculated bands' states within 1.2 eV of the band edges, with BoltzTraP2's limit on the Fermi function's argument (fd._FD_XMAX) set to 60. For the second set, our script finds the mean squared velocity at each energy in bins of 0.005 meV, on up to eight randomly shifted k-meshes.", "BoltzTraP2 interpolated the bands from 847 k-points that symmetry leaves distinct, and misses further points near the edges by about 1 meV. The crystal's lattice planes lie up to 9.0 Å apart, so each k-point near a band edge was put on a line of 16 across the zone, at right angles to those planes. As a check, the sums were repeated with lines of half as many, and with a Fourier series that is smoother from one line to the next, each time with other random shifts. That changes the given tables of Seebeck coefficients and conductivities by 1% or less, with a coefficient's size taken as at least 86 μV/K and at most 500.", "The undoped values hang on the gap, and the coefficient above all on the assumption that electrons and holes have the same relaxation time. At 900 K they hold only for a perfect crystal, since a real one's defects can outnumber so few carriers. At 300 and 600 K so few carriers cross the gap that they aren't given.", "A null Seebeck coefficient at one doping is where the Fermi level would lie over 0.5 eV beyond the gap, which wasn't calculated.", "The highest power factor is sought among the dopings of 10¹⁷ to 10²¹ per cm³ that give the coefficient the carriers' own sign, and leave the Fermi level within 0.5 eV of the gap. At 300 and 600 K it is still rising at one of those limits. At 300, 600 and 900 K its coefficient is under 100 μV/K in size, so the carriers' own conduction of heat would leave a poor thermoelectric."]}, "run_times": {"this_property": ["r²SCAN single point, 2 runs (12 atoms): 11 s (32 k-points) and 23 s (120 k-points) on 4 vCPUs (AMD EPYC).", "r²SCAN single point with band energies (12 atoms, 72 k-points, bands at 141 k-points): 16 s on 16 vCPUs (AMD EPYC).", "r²SCAN single point with band energies (12 atoms, 72 k-points, bands at 5 k-points): 25 s on 4 vCPUs (AMD EPYC).", "r²SCAN+SOC single point with band energies, 6 runs (12 atoms, 60 k-points): from 18 s (bands at 6 k-points) to 97 s (bands at 87 k-points) on 16 vCPUs (Intel Xeon), summing to 4.9 min.", "Gaussian-process model of a hybrid's correction to the bands, 3 runs: 1 s each on 4 vCPUs (AMD EPYC), summing to 3 s.", "HSE06+SOC single point with band energies, 3 runs (12 atoms, 12 k-points, light settings): from 76 s (bands at 9 k-points) to 1.8 min (bands at 12 k-points) on 32 vCPUs (Intel Xeon), summing to 4.6 min.", "r²SCAN+SOC single point with band energies, 8 runs (12 atoms, 60 k-points): from 51 s to 3.7 min (both of those: bands at 80 k-points) on 16 vCPUs (Intel Xeon), summing to 16 min.", "BoltzTraP2, band interpolation and Boltzmann transport, 3 runs (12 atoms, 10 bands): from 17 s to 31 s (both of those: 847 irreducible k-points) on 4 vCPUs (Intel Xeon), summing to 69 s.", "BoltzTraP2, band interpolation and search for valleys (12 atoms, 10 bands, 209 irreducible k-points): 5 s on 4 vCPUs (Intel Xeon).", "Together these used 8.1 vCPU-hours."]}}